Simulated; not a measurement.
{"formula": "TaAs", "space_group": "I4_1md", "property": "phonon-limited electrical resistivity", "method": {"name": "An attempt at harmonic phonons and their coupling to the electrons by linear response in r²SCAN, without spin–orbit coupling, and then at the Boltzmann equation, whose result our own script scales to the converged plasma energy", "program": "our DFT code", "known_error": "In our tests it gave 0.35 to 1.6 times the measured resistivities of 37 compounds, and typically 0.85 times. Those runs had passed the checks that this one failed."}, "notes": ["Our DFT code relaxed the crystal again in r²SCAN, where its volume is the same. Linear response gave its harmonic phonons and their coupling to the electrons, on a mesh that stands for a supercell 12 Å wide. The electrons' smearing of 0.4 eV, with which the phonons were calculated, can hide a weak charge-density wave.", "Spin–orbit coupling is left out, which may matter with Ta."], "caution": "Some of these results are doubtful; see the notes after them.", "values": {"resistivity_300K_microohm_cm": null}, "structure": {"cell": {"a": 3.442, "c": 11.713}, "sites": [["Ta", "4a", 0, 0, 0], ["As", "4a", 0, 0, 0.4174]], "relaxed_in": "r²SCAN", "starting_structure": "a calculated one from the Materials Project"}, "ground_state": {"method": "r²SCAN", "program": "our DFT code", "energy_above_hull_meV_per_atom": 0, "magnetic_order": "none"}, "notes_on_the_results": {"notes": ["No value is given. It is a semimetal or a poor metal, with a plasma energy of 1.0 eV in r²SCAN, whose few carriers depend too much on the functional and the mesh.", "Its Fermi surface has features that are too fine for the mesh. The run's numbers follow all the same. They may be far off.", "By the Boltzmann equation, phonons give a perfect crystal 22.3 μΩ cm at 300 K, as the inverse of its mean conductivity. It is 16.3 in the plane of a and b, and 82.8 along c.", "Carriers, in r²SCAN: a plasma energy of 0.96 eV, 0.02 states per eV per atom at the Fermi level, and a root mean square speed of 0.51 × 10⁶ m/s. The plasma energy is a root mean square over directions.", "Scattering: λ = 0.02, and λ_tr = 0.02 with each collision counted by how much it turns the current. Half of λ_tr comes from phonons under 19.4 meV. The lifetime, by Drude's formula, is 241 fs.", "In μΩ cm, the resistivity is 1207 λ_tr over the square of the plasma energy in eV, times 0.94 for how fully 300 K excites the phonons, and times 0.92 for the rest: the current favours the states that scatter least, and the bands change within kT of the Fermi level. With only the temperature and the phonons' excitation changed, as in Ziman's formula, it rises by 0.376% per K at 300 K, and falls to 2.9 μΩ cm at 77 K, where that formula errs high.", "The mean free path, weighted by the current, is 105 nm. A square wire 8 nm wide along a, the best of three directions at right angles, would have 105 μΩ cm, if its walls scatter every electron diffusely.", "By Drude's formula, the resistivity is scaled from the plasma energy on the Fermi surface's mesh to the converged one. The mean free path isn't scaled, and its change with the mesh isn't given. With an eighth of the points on the mesh for the Fermi surface, the resistivity comes out 92% higher, and changes by up to 93% along single directions, and the wire's differs by 8%. That is usually mostly the coarser mesh's own error, and no error bar. The density of states on the mesh for the Fermi surface is 20% above the converged one, so λ is probably about as much too high. The phonons' own mesh wasn't refined. The phonons were calculated directly at none of the wavevectors that would double the primitive cell, so an instability there could be missed.", "The remaining notes are on the crystal's structure and ground state.", "Only estimates put some other structures of this formula higher, so one may still be lower. They rest partly on a stored DFT result in VASP's r²SCAN, shifted by a fit to the scale of our DFT code's r²SCAN, and partly on a structure that a learned potential relaxed, and DFT didn't.", "The ground state's bands, in r²SCAN, touch or overlap only slightly, and that functional can close a real gap."]}, "run_times": {"this_property": ["Our DFT code, r²SCAN single point, 2 runs (4 atoms): 1 s (147 k-points) and 6 s (512 k-points) on 4 vCPUs.", "Our DFT code, r²SCAN relaxation (4 atoms, 243 k-points, 4 steps): 14 s on 4 vCPUs (Intel Xeon).", "Our DFT code, r²SCAN relaxation (4 atoms, 3,087 k-points, 4 steps): 48 s on 16 vCPUs (Intel Xeon).", "Our DFT code, r²SCAN DFPT electron–phonon coupling with its ground state, Boltzmann resistivity and Eliashberg equations (4 atoms, 675 k-points, 25-point q-mesh, 12,800-point fine k- and q-mesh): 95 min on 16 vCPUs (Intel Xeon).", "Together these used 26 vCPU-hours."]}}